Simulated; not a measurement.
{"formula": "CdZn2S3", "space_group": "Cc", "property": "band gap", "method": {"name": "HSE06, without phonons or spin–orbit coupling, but for the values that name the coupling", "program": "dft", "known_error": "In our tests on 150 semiconductors to which it gave 1 to 4 eV, HSE06 missed the measured gap by 0.3 eV on average, and was up to about 1 eV too narrow in ionic ones."}, "structure": {"cell": {"a": 6.787, "b": 11.805, "c": 6.762, "beta": 109.07}, "sites": [["Cd", "4a", 0, 0.0869, 0], ["Zn", "4a", 0.0004, 0.417, 0.0024], ["Zn", "4a", 0.0016, 0.2546, 0.5034], ["S", "4a", 0.1054, 0.4185, 0.3693], ["S", "4a", 0.1356, 0.2624, 0.8713], ["S", "4a", 0.1385, 0.0946, 0.3944]], "relaxed_in": "r²SCAN", "starting_structure": "a calculated one from the Alexandria database"}, "values": {"band_gap_eV": 2.82, "gap_type": "direct", "valence_top_at": "Γ", "conduction_bottom_at": "Γ", "least_direct_gap_eV": 2.82, "band_gap_with_spin_orbit_eV": 2.81}, "ground_state": {"method": "r²SCAN", "program": "dft", "energy_above_hull_meV_per_atom": 10, "band_gap_eV": 2.18, "magnetic_order": "none"}, "notes_on_the_results": {"notes": ["The gap with spin–orbit coupling is HSE06's, less the 0.01 eV that the coupling takes from the gap in r²SCAN on this structure."]}, "run_times": {"this_property": ["HSE06 single point (12 atoms, 36 k-points): 67 s on 16 vCPUs (Intel Xeon).", "r²SCAN+SOC single point with band energies (12 atoms, 36 k-points, with a search for the band edges): 2.5 min on 16 vCPUs (AMD EPYC).", "Together these used 58 vCPU-minutes.", "Of these, the runs added for a study of the band edges with spin–orbit coupling used 40 vCPU-minutes."]}}